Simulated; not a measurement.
{"formula": "Ba5ZrN4F2", "space_group": "Amm2", "property": "surface energy and band edges", "of": {"face": "(1 0 0)", "termination": "half a plane of BaF2, with Ba2N at 2.18 Å beneath it as cut"}, "method": {"name": "r²SCAN on a slab, with HSE06 for the band edges that are marked so", "program": "dft", "known_error": "In our tests on ten faces, ionisation energies were on average 0.4 eV off in HSE06 and 0.8 in r²SCAN, and up to 1.1 and 1.7 too low (MgO), and seven faces' affinities 0.3 and 0.4 eV off on average, and up to 0.9 and 1.2; the surface energy is untested."}, "notes": ["The band edges are the crystal's own, and leave out the face's states in the gap.", "The cut leaves half of one plane on each side, and a face that ends in a whole plane can have very different values.", "The cut breaks 11.7 Ba–F (2.82 to 2.86 Å) and 2.9 Ba–N (2.55 Å) bonds per nm², besides 2.9 Ba–F (3.50 Å) contacts, for the two new faces together.", "The slab is bare and stoichiometric. A learned potential (PET-OMat) chose its cut and starting positions, from which r²SCAN relaxed it, with its middle held. A reconstruction may have been missed.", "The remaining notes are on the crystal's structure and ground state.", "The gap in r²SCAN is typically 20 to 30% too narrow, by our tests."], "caution": "Some of these results are doubtful; see the notes after them.", "values": {"surface_energy_J_per_m2": 0.55, "ionisation_energy_eV": 1.85, "electron_affinity_eV": 0.56, "ionisation_energy_hse06_eV": 2.12, "electron_affinity_hse06_eV": 0.3, "gap_at_face_eV": 0.74, "empty_surface_states_below_conduction_bottom_eV": 0.54, "tensile_surface_stress_averaged_over_directions_N_per_m": 0.6, "outer_atoms_move_out_from_slab_middle_A": {"F": -0.22, "Ba": 0.0}}, "structure": {"cell": {"a": 7.802, "b": 10.595, "c": 6.431}, "sites": [["Ba", "2a", 0, 0, 0], ["Ba", "8f", 0.2785, 0.1802, 0.4903], ["Zr", "2b", 0.5, 0, 0.0132], ["N", "4c", 0.2805, 0, 0.2041], ["N", "4e", 0.5, 0.1608, 0.8215], ["F", "4d", 0, 0.2116, 0.7641]], "relaxed_in": "r²SCAN", "starting_structure": "a calculated one from the Alexandria database", "slab": {"atoms": 72, "thickness_A": 23.4, "surface_cell": {"a": 6.2, "b": 11.01, "gamma": 92.5}}}, "ground_state": {"method": "r²SCAN", "program": "dft", "energy_above_hull_meV_per_atom": 35, "magnetic_order": "none"}, "notes_on_the_results": {"notes": ["Those differ slightly, which adds to the error of any difference between the runs, and can by itself fail a check.", "The lowest of the face's empty states lies only 1.10 eV under the vacuum level, and so may reach well outside the face.", "Another cut of this face gives 0.52 J/m², as the mean of its two sides."]}, "run_times": {"this_property": ["The learned potential PET-OMat, first guess at the structure, which DFT may not use (12 atoms): 12 s on 4 vCPUs (AMD EPYC).", "The learned potential PET-OMat, screening and relaxations of candidate slabs, 4 runs (at most 128 atoms): from 78 s (1 face) to 7.6 min (12 faces) on 16 vCPUs (AMD EPYC), summing to 13 min.", "r²SCAN single point, 16 runs: from 12 s (24 atoms, 25 k-points, cell with vacuum) to 7.9 min (60 atoms, 54 k-points, cell with vacuum) on 16 vCPUs, summing to 22 min.", "r²SCAN single point, 9 runs: from 18 s (12 atoms, 60 k-points) to 64 s (24 atoms, 20 k-points, cell with vacuum) on 4 vCPUs (Intel Xeon), summing to 5.4 min.", "r²SCAN relaxation in a fixed cell, 6 runs (cell with vacuum): from 13 s (24 atoms, 9 k-points, 6 steps) to 72 s (36 atoms, 16 k-points, 8 steps) on 16 vCPUs, summing to 4.3 min.", "r²SCAN single point with band energies, 3 runs (cell with vacuum): from 28 s (36 atoms, 20 k-points, bands at 16 k-points) to 3.7 min (72 atoms, 15 k-points, bands at 17 k-points) on 16 vCPUs, summing to 5.2 min.", "r²SCAN single point with band energies, 2 runs (12 atoms, bands at 1 k-point): 16 s (36 k-points) and 24 s (84 k-points) on 4 vCPUs (Intel Xeon).", "HSE06 single point with band energies (12 atoms, 84 k-points, bands at 1 k-point): 44 s on 16 vCPUs (Intel Xeon).", "HSE06 single point, 3 runs (cell with vacuum): from 40 s (24 atoms, 9 k-points) to 2.1 min (48 atoms, 6 k-points) on 16 vCPUs (Intel Xeon), summing to 4.0 min.", "r²SCAN single point (36 atoms, 63 k-points, cell with vacuum): 85 s on 16 vCPUs (AMD EPYC).", "Together these used 14 vCPU-hours.", "These runs were for 6 cuts of its faces together."]}}